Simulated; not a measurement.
{"formula": "Li2Ag2TiS4", "space_group": "I-42m", "property": "lattice thermal conductivity", "of": {"temperature_K": 600}, "method": {"name": "the phonons' Boltzmann equation with three-phonon, four-phonon and isotope scattering, and wave-like tunnelling between branches, on forces from r²SCAN", "program": "The DFT code, phono3py 4.13 and FourPhonon 1.3, with our own scripts for the force constants", "known_error": "In our tests near 300 K, some in PBEsol, crystals that were too anharmonic for this method or had imaginary modes came out at 0.3 to 4 times the measured value."}, "notes": ["The crystal is taken as perfectly ordered, and any mixing of its elements on one kind of site, as in a solid solution, would usually lower the conductivity, and greatly if their masses differ widely.", "Wavevectors q are in the reciprocal axes of the conventional cell.", "The remaining notes are on the crystal's structure and ground state.", "r²SCAN puts Cu's and Ag's filled d levels too high, so such a compound's gap is typically 0.6 to 1.1 eV too narrow, and can close."], "caution": "Some of these results are doubtful; see the notes after them.", "values": {"conductivity_W_per_m_K": null}, "structure": {"cell": {"a": 5.935, "c": 10.766}, "sites": [["Li", "4e", 0, 0, 0.2894], ["Ag", "4c", 0, 0.5, 0], ["Ti", "2a", 0, 0, 0], ["S", "8i", 0.2157, 0.2157, 0.1304]], "relaxed_in": "r²SCAN", "starting_structure": "a calculated one, made by putting other elements into a structure from the Materials Project or the Crystallography Open Database and relaxing it with the learned potential PET-OMat"}, "ground_state": {"method": "r²SCAN", "program": "dft", "energy_above_hull_meV_per_atom": 8, "magnetic_order": "none"}, "notes_on_the_results": {"notes": ["The conductivity isn't settled, since in displacements as large as thermal motion's at 600 K the cubic forces are 30.2% of the harmonic ones, and we trust force constants of the lattice at rest only up to 30%. The fitted force constants give no imaginary phonon.", "Its phonons' widths are on average 16.2% of their frequencies, counting none as over 100%, where we trust this perturbation theory only up to 8%. Without four-phonon scattering, whose calculated rates are unsure once they are so high, the mean width would be 7.1%. The solution itself came to 0.82 W/(m K), as a mean over directions. That and the figures below may be far off, and count as no values. In our tests, crystals that were too anharmonic mostly came out at 0.4 to 0.9 times their measured conductivities, but CuI at 4 times. The force constants were fitted to the forces in 132 randomly displaced supercells, with Born charges found by perturbation theory with r²SCAN.", "By direction, the solution came to 0.88 W/(m K) in the plane of a and b, and 0.71 along c.", "The heat capacity is 1.91 MJ/(m³ K). In displacements as large as classical thermal motion's, the cubic forces are 30% of the harmonic ones. The strongest bonds set that figure, which says little of a loosely held atom. Over all the modes, most of which carry little heat, the phonons' widths are on average 16.2% of their frequencies, and would be 7.1% without four-phonon scattering. Four-phonon collisions make 35% of the scattering of those that carry the heat.", "Half of the heat is carried by phonons below 22 cm⁻¹, and nine tenths below 94, in a spectrum that reaches 444 and whose widest gap runs from 147 to 172. Half is carried by free paths of over 30 nm, in modes that hold 0.20% of the heat capacity. Half is carried by phonons that are faster than 1.9 km/s, and half by those that live longer than 13 ps. These medians follow whichever modes still carry the heat, so more scattering can raise them.", "By frequency, in steps of 20 cm⁻¹ from zero, the shares of the heat are 43, 30, 3, 8, 7, 3 and 3%, with 4% above 140. By branch, counted from the lowest at each wavevector, the first 6 carry 37, 23, 14, 1, 6 and 10%, and the other 21 together 8%.", "These are the 8 modes with the largest shares of the heat on this mesh of 1,210 wavevectors, each with its number of equivalent wavevectors, its frequency, speed and lifetime, and their joint share: branch 1 at q = (1/11, 0, 1/5), ×8, 16 cm⁻¹, 1.8 km/s, 62 ps, 7.5%; branch 1 at q = (1/11, 0, 0), ×4, 10 cm⁻¹, 1.9 km/s, 73 ps, 5.3%; branch 2 at q = (1/11, 0, 1/5), ×8, 17 cm⁻¹, 2.0 km/s, 34 ps, 5.3%; branch 1 at q = (1/11, 1/11, 1/5), ×8, 18 cm⁻¹, 1.6 km/s, 49 ps, 4.5%; branch 3 at q = (0, 0, 1/5), ×2, 18 cm⁻¹, 2.8 km/s, 42 ps, 4.1%; branch 1 at q = (1/11, 1/11, 0), ×4, 15 cm⁻¹, 1.9 km/s, 58 ps, 3.9%; branch 3 at q = (1/11, 0, 0), ×4, 23 cm⁻¹, 4.1 km/s, 11 ps, 3.6%; branch 1 at q = (0, 0, 1/5), ×2, 12 cm⁻¹, 1.9 km/s, 72 ps, 3.4%. The modes nearest Γ also stand for the longer waves that the mesh misses, so their shares, and those of the lowest frequencies, depend on the mesh. The four-phonon rates are sampled at random, so the lifetime and share of a mode that is scattered mostly that way can be far off.", "It would be 48% higher without four-phonon scattering, the same with one isotope of each element, and the same by relaxation times, which treat every collision as resisting the flow. Tunnelling between modes gives 25% of it, or 0.21 W/(m K), which is left out of the shares of the heat above. Our own correction for the longest sound waves, which phono3py's mesh samples poorly, gives 14% of the conductivity. In grains of 100 nm, whose walls scatter every phonon, it is 0.63 W/(m K), or 77% as much. That includes 0.21 W/(m K) of tunnelling, which was calculated again with the walls' scattering added to the modes' widths. Of the heat in those grains, tunnelling aside, half is carried below 28 cm⁻¹ and nine tenths below 121, and the lowest three branches carry 63%. With tunnelling, the conductivity within such a grain is 0.71 W/(m K) along a, 0.71 along b and 0.47 along c. Tunnelling isn't calculated again for the mean values without four-phonon scattering and with one isotope of each element, but is held at 0.21 W/(m K).", "By the fitted force constants, the lowest optical mode at Γ is 44 cm⁻¹, moving the atoms mostly along c, with 92% of its kinetic energy on Ag; and the lowest mode of the waves that double the cell, at q = (1/2, 1/2, 0), is 24 cm⁻¹, moving the atoms mostly perpendicular to c, with 88% of its kinetic energy on Ag and 12% on S. Under 40 cm⁻¹ the fit can be off by tens of cm⁻¹, and can hide a weak instability. A mode can be low because its atoms are heavy, so these shares needn't show which atom is held most loosely.", "At 600 K its phonons are strongly damped. Heat then also shifts their frequencies, which is left out, and can change the value by a third or more.", "A separate calculation of its harmonic spectrum, by frozen waves, found no imaginary mode at its own wavevectors."]}, "run_times": {"this_property": ["Drawing of randomly displaced supercells: 1 s on 4 vCPUs (Intel Xeon).", "r²SCAN single point, 70 runs: from 7 s (36 atoms, 12 k-points) to 24 s (45 atoms, 16 k-points) on 16 vCPUs (Intel Xeon), summing to 15 min.", "r²SCAN single point, 66 runs: from 17 s (27 atoms, 9 k-points) to 48 s (45 atoms, 6 k-points) on 4 vCPUs (Intel Xeon), summing to 30 min.", "r²SCAN DFPT permittivity and Born charges with their ground state (9 atoms, 75 k-points, further k-points of its own for the field's response): 35 s on 4 vCPUs (Intel Xeon).", "phono3py and FourPhonon, phonon Boltzmann transport with three-phonon scattering and randomly sampled four-phonon processes, after a fit of force constants to given forces (9 atoms, 1,210 three-phonon q-points): 4.4 min on 16 vCPUs (AMD EPYC).", "Together these used 7.1 vCPU-hours."]}}